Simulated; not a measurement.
{"formula": "Y4Ag3In2", "space_group": "C2/m", "property": "Bader charges", "method": {"name": "r²SCAN, with Bader's analysis of the density", "program": "our DFT code", "known_error": "In our tests on over 100 crystals, our DFT code's and VASP's mean charges of an element differed by 0.01 e in the median, and by about 0.3 e at most, in perchlorates, where our DFT code's match a calculation with all the electrons."}, "notes": ["Sites are numbered by element in the order of the structure's list, and are given only where an element's atoms differ by 0.05 e or more.", "A Bader charge is not an oxidation state: in a salt it's usually smaller, and in an alloy it also counts how the atoms share the space.", "Our own script averages the atoms' charges, and gives any maximum of the density on a bond between two like atoms of a non-metal or metalloid to those atoms.", "Electrons between the atoms, as in an electride, count as an atom's unless the density has a maximum there."], "values": {"mean_charges_e": {"Y": 1.52, "Ag": -1.24, "In": -1.18}, "charges_of_unlike_sites_e": {"Ag1": -1.61, "Ag2": -1.06}, "mean_basin_volumes_Å3": {"Y": 17.9, "Ag": 27.7, "In": 32.4}}, "structure": {"cell": {"a": 10.159, "b": 4.927, "c": 9.074, "beta": 104.97}, "sites": [["Y", "4i", 0.0676, 0, 0.3486], ["Y", "4i", 0.3641, 0, 0.1042], ["Ag", "2a", 0, 0, 0], ["Ag", "4i", 0.3657, 0, 0.4339], ["In", "4i", 0.2644, 0, 0.7318]], "relaxed_in": "r²SCAN", "starting_structure": "a calculated one from the Alexandria database"}, "ground_state": {"method": "r²SCAN", "program": "our DFT code", "energy_above_hull_meV_per_atom": 70, "magnetic_order": "none"}, "run_times": {"this_property": ["Our DFT code, r²SCAN single point with Bader charges (9 atoms, 420 k-points): 16 s on 16 vCPUs (AMD EPYC)."]}}